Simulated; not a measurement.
{"material": "amorphous SiO₂/largely crystalline HfO₂ with an oxide layer of 50% V and 50% Zr", "family": "dipole layers between amorphous silica and largely crystalline hafnia", "design": {"dopant": "V", "codopant": "Zr", "share": 50}, "added_cations_1e14_per_cm2": {"V": 3.63, "Zr": 3.63}, "method": "Learned potentials made this structure. NEP89 quenched the two films, and PET-MAD relaxed them, and then, with every mass set to 25 u, melted the middle of the stack at 5000 K, held it at 3200 K for 4.5 ps, cooled it to 1400 K in 9 ps and then to 100 K, and relaxed it. r²SCAN in our DFT code at 500 eV (PAW, Γ point, dipole correction) then relaxed it for up to 12 steps, towards 0.12 eV/Å. Atoms tagged 0 stayed where the potentials put them, and those tagged 2 moved as one body. The undoped stacks' and crystalline oxides' values were calculated beforehand in our DFT code, with the same PAW files. A threshold shift is the vacuum step of a blank, which is the same stack with a layer of HfO₂, less this stack's.", "check_against_measurements": {"summary": "This method missed its check against measured shifts twice. At first, against the stack with no layer, only three of La, Al, Y, Mg and Sc had the right sign, where four were asked. The blank was brought in after that, and Ti, Ta, Sr and three lanthanides were tried, the last with Y standing in for them in the melt. Differences between layers were then 0.32 V off (root mean square), where 0.25 was allowed and predicting no change gives 0.44. Against the blank, ten of the 11 shifts were too negative, and two of the three measured as positive weren't reproduced. The most negative shift was about twice the largest reported for it, and for the four new elements with negative measured shifts, differences were no better than predicting none. So the check supports a large change's direction, and not its size. Most measured doses are unknown, and two values are inferred from abstracts. The other elements, and the gap, thickness and energy, are unchecked.", "properties": {"threshold shift": {"bar": "missed, with differences between layers 0.32 V off, where 0.25 was allowed and predicting no change gives 0.44, and two of three measured positive shifts not reproduced", "least_change_taken_as_resolved": "0.75 V"}}}, "limits": "There is no silicon channel, gate metal or fixed charge, and the layer was put at the interface by hand. The potentials have no explicit long-range electrostatics. PET-MAD's energies favour large dipoles more than r²SCAN's do, so it probably exaggerates differences between layers. The slab's free faces can set its gap. The melt's height is fixed by an assumed volume for each oxide, which the added thickness mostly repeats.", "zero_of_the_shifts": "The blank only adds HfO₂ to HfO₂, which should shift nothing, yet its vacuum step lies 0.26 ± 0.05 V from that of the stack with no layer, for an unknown cause. So the zero of these shifts is unsure by about that much, and those from the blank were mostly more negative than the measured ones. This layer's mean shift is negative from the blank and positive from the stack with no layer, so the calculation doesn't show which way it moves a threshold.", "cells": 127, "threshold_shift_V": {"mean": -0.211, "standard_error": 0.069}, "added_thickness_angstrom": {"mean": 3.169, "standard_error": 0.021}, "slab_gap_r2SCAN_plus_HSE06_opening_eV": {"mean": 3.141, "standard_error": 0.042}, "energy_per_cation_from_crystalline_oxide_eV": {"mean": 0.081, "standard_error": 0.032}, "single_cells_shifts_V": [-0.42, -1.59, 0.11, -0.85, 0.56, -0.82, -0.43, -0.11, -0.23, -0.48, -0.4, -0.75, -2.63, 0.09, -0.46, -1.41, -0.99, 1.38, 0.17, -2.12, -0.45, -0.6, -1.08, 0.1, -0.68, -0.86, -0.62, 0.03, 0.72, 1.12, -1.36, 0.04, 0.16, 0.94, -1.47, -0.76, 0.23, 0.31, -0.81, -0.61, 0.21, -0.03, 0.12, -0.1, 1.13, -0.49, 1.3, 0.37, 0.3, -1.32, 1.05, 0.6, 0.46, 0.85, 1.06, -0.6, -0.24, -0.04, -0.27, -0.65, -0.56, -0.41, -1.6, 0.3, -0.99, 0.23, -0.61, -0.5, 0.01, 0.84, -0.79, 1.05, -0.17, 0.45, -0.97, -0.52, -0.9, -0.18, -0.55, 0.18, 0.78, -0.25, -0.28, 0.32, -1.02, -0.08, 0.85, -0.52, -0.98, 0.89, -0.19, 1.15, -0.47, 0.97, -0.25, -2.19, 0.09, -0.33, -1.28, -0.36, -0.88, 0.72, 0.0, 0.29, 0.33, -0.95, -1.45, 0.07, -1.34, -0.67, -0.38, -0.14, -0.73, 0.88, 0.26, 0.36, -0.99, 0.76, -0.17, -0.4, -0.1, 0.59, -1.18, -0.76, -0.6, 1.66, 0.21], "report": "Means over 127 cells, each ± its standard error. Learned potentials melted, quenched and relaxed them, and r²SCAN relaxed their middles further.\nLeft out: 1 because the gap was under 0.2 eV.\nThreshold shift from the blank: −0.21 ± 0.07 V. Single cells scatter by 0.78 V, with quartiles of −0.70, −0.24 and +0.30 V.\nThat is a dipole of −0.08 ± 0.03 D for each added cation, counted positive where the hafnia's side is positive.\nFrom the stack with no layer, the shift would be +0.05 ± 0.07 V. The check against measurements didn't settle which zero is better. The two zeros give opposite signs here.\nFormal ionic charges on the same atoms, with no electronic screening, would give −0.56 ± 0.37 V from the blank.\nIn 3 of the cells, HSE06 at fixed atoms moves the shift by −0.08 ± 0.06 V. That isn't included.\nNo measured shift was compared for V.\nNo measured shift was compared for Zr.\nV: effective coordination number 3.9, with V–O bonds of 1.72 Å. Of its oxygens, 17% also bind Si and 50% Hf. Its depths have a standard deviation of 1.8 Å.\nZr: effective coordination number 5.0, with Zr–O bonds of 2.06 Å. Of its oxygens, 27% also bind Si and 50% Hf. Its depths have a standard deviation of 1.8 Å.\nAgainst the stack with no layer, Si–O–Si bridges change by −0.4 ± 0.2 a cell, and oxygens on just one Si by +0.8 ± 0.4. Against the blank, whose HfO₂ itself opens about two bridges, they change by +1.7 ± 0.2 and −3.3 ± 0.4.\nThickness added to the stack with no layer: +3.17 ± 0.02 Å. The melt was held 3.03 Å taller, by an assumed 41.7 Å³ for each added cation with its oxygen, so this thickness mostly repeats an input.\nGap of the whole slab: 3.14 ± 0.04 eV, against 5.09 in the blank. It is r²SCAN's mean of 2.05 eV, plus the 1.09 eV that HSE06 adds in 3 of the cells.\nIn r²SCAN the highest filled state lies 95% on O, with 43% in the two unmelted outer layers. In r²SCAN the lowest empty state lies 71% on V, 26% on O, with 0% in the two unmelted outer layers. A state's shares are as our DFT code divides it among the atoms, and another division would give other shares.\nEnergy to take in a cation from V₂O₅ (space group 59, relaxed in r²SCAN in VASP) and ZrO₂ (space group 14, relaxed in r²SCAN in VASP): +0.08 ± 0.03 eV. It includes what the fast quench leaves in the glass.\nr²SCAN's root mean square force on the melted atoms was 0.18 eV/Å before it relaxed them. The largest force left in a cell has a median of 0.10 eV/Å, and is at most 2.17.", "run_times": ["melt and quench of 2 cells with the learned potential PET-MAD, 64 runs (170 atoms): 2,926 to 6,431 s each on 4 vCPUs (AMD EPYC, Intel Xeon).", "r²SCAN relaxation in our DFT code, 128 runs (170 atoms): 110 to 1,240 s each on 16 vCPUs (AMD EPYC, Intel Xeon).", "HSE06 single point in our DFT code, 3 runs (170 atoms): 637 to 2,384 s each on 16 vCPUs (AMD EPYC, Intel Xeon)."]}